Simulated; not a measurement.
{"formula": "Mg3Sb2", "space_group": "P-3m1", "property": "point defect", "of": {"defect": "interstitial H"}, "method": {"name": "r²SCAN+rVV10 supercell at one k-point, searched from several starting structures in PBEsol, corrected for its size, and set against HSE06's band edges", "program": "VASP 6.6.1, with our DFT code for the band edges and the permittivity, and pydefect 0.10.1 for the correction", "known_error": "Hydrogen's levels were 0.07 eV from measured ones on average in eight semiconductors; formation energies were 0.5 eV off for Schottky and Frenkel pairs, nearly all in halides, and a like calculation of neutral oxygen vacancies was 0.8 eV off."}, "notes": ["Charges from +1 to −1 were calculated, in a supercell of 50 atoms whose images lie 10.7 Å apart. There, at one mean-value k-point, away from Γ, VASP relaxed eleven defect structures with PBEsol, and then, with r²SCAN+rVV10, the best at each charge that the defect held. A relaxation stops, often at its first step in the second functional, once it is predicted to gain under 4 meV more in the first or 8 meV in the second, and that gain is counted. One that runs out of steps may have up to 50 meV left. The size correction (after Kumagai and Oba) uses a static permittivity of 25 to 27 by axis.", "H₂ is taken as no richer than at 1000 K and 1 bar, and all else is at 0 K.", "Only its likeliest places were calculated, so a lower one may have been missed. Only the nearest neighbours are listed, so longer bonds may be left out.", "The remaining notes are on the crystal's structure and ground state.", "A real form can lie above another if it is made at high pressure or temperature. DFT can also misrank two forms, as r²SCAN puts rutile above anatase, and hcp Co above bcc.", "Without spin–orbit coupling, a narrow gap in r²SCAN+rVV10 of a compound of Sb, Te, Hg or Tl can be too wide as well as too narrow.", "With spin–orbit coupling a gap in r²SCAN+rVV10 is usually too narrow, so it needn't be nearer the real one than the gap without."], "caution": "The crystal's structure or ground state is in some doubt; see the notes after the results.", "structure": {"cell": {"a": 4.554, "c": 7.216}, "sites": [["Mg", "1a", 0, 0, 0], ["Mg", "2d", "1/3", "2/3", 0.3666], ["Sb", "2d", "1/3", "2/3", 0.7721]], "relaxed_in": "r²SCAN+rVV10", "starting_structure": "a measured one from the Crystallography Open Database"}, "values": {"host_band_gap_eV": 0.62, "stable_charges": [1, -1], "transition_levels": [{"charges": "+1/-1", "above_valence_band_eV": 0.17, "below_conduction_band_eV": 0.45}], "formation_energy_with_fermi_level_at_valence_band_top_eV": {"+1": 1.59, "-1": 1.93}, "formation_energy_with_fermi_level_in_mid_gap_eV": 1.62, "growth_for_these_energies": {"favours_the_defect": "most", "chemical_potentials_from_elements_at_0_K_eV": {"H": -0.71}, "in_equilibrium_with": ["H₂ gas at 1000 K and 1 bar"]}}, "ground_state": {"method": "r²SCAN+rVV10", "program": "our DFT code", "energy_above_hull_meV_per_atom": 7, "magnetic_order": "none"}, "notes_on_the_results": {"notes": ["Aligned by the mean electrostatic potential, HSE06's valence-band top lies 0.16 eV below r²SCAN+rVV10's, and its conduction-band bottom 0.06 eV below r²SCAN+rVV10's, whose gap is 0.52 eV with the supercell's settings. These values leave out spin–orbit coupling, which narrows the ground state's gap by 0.12 eV. Unless it is said below, a deep level stays put while those edges move, so its depth changes by that edge's shift.", "The level (+1/−1) takes more than one electron at once (negative U), and there the charge 0 lies 0.17 eV higher by a hydrogen-like estimate.", "At a charge of +1, it has 1 Sb at 1.82 Å and 2 Mg at 2.01 to 2.04 Å. At a charge of −1, it has 3 Mg at 2.12 to 2.20 Å.", "The remaining notes are on the crystal's structure and ground state.", "The crystal lies 7 meV per atom above another structure of this formula, one from the Materials Project in space group Ia-3."]}, "run_times": {"this_property": ["Our DFT code, r²SCAN single point, 2 runs (5 atoms): 3 s (100 k-points) and 4 s (320 k-points) on 4 vCPUs (AMD EPYC).", "Our DFT code, r²SCAN single point with band energies, 4 runs (5 atoms): from 4 s (240 k-points, bands at 12 k-points) to 7 s (240 k-points, bands at 118 k-points) on 4 vCPUs (AMD EPYC), summing to 23 s.", "Our DFT code, HSE06 single point with band energies (5 atoms, 144 k-points, bands at 2 k-points): 33 s on 16 vCPUs (AMD EPYC).", "Our DFT code, r²SCAN DFPT Γ-point phonons, permittivity and Born charges with their ground state (5 atoms, 144 k-points, 1,152-point k-mesh for the density and further k-points of its own for the field's response): 46 s on 16 vCPUs (AMD EPYC).", "pydefect, finite-size charge corrections, 11 runs: 1 to 3 s each on 4 vCPUs (AMD EPYC), summing to 21 s.", "Its runs, timed or not, include those on the perfect crystal, and any on an element, but not those behind its hull of competing phases."]}}